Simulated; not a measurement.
{"formula": "BaHo2ZnO5", "space_group": "Pnma", "property": "relaxed structure and ground state", "method": {"name": "PBEsol", "program": "our DFT code", "in_general": "The crystal is relaxed with density functional theory in our DFT code, a plane-wave PAW code, using PBEsol, a GGA functional, with spin. DFT starts from a learned potential's guess (PET-MAD or PET-OMat) where that lies near the starting structure, and from the starting structure too where the guess goes far. A few collinear magnetic orders are tried wherever a moment survives, and the relaxation keeps the starting symmetry unless such an order lowers it. All this is at 0 K, for perfectly ordered crystals, without zero-point energy, spin–orbit coupling, a Hubbard U or long-range dispersion forces.", "caveats": ["Holding 4f in the core can leave false steps in formation energy against La and Lu, which keep it in the valence. We haven't measured them in PBEsol. A frozen 4f shell overstates the lanthanides' contraction. In our r²SCAN tests against measured cells, insulators' volumes were typically 2% too large with Pr or Nd and 1 to 2% too small with Dy to Tm, against 0.5% too large with Y, La or Lu.", "Our PAW files hold the 4f electrons of Ho in the core, as those of a trivalent ion, so its 4f moments and levels are left out unless a method treats that shell by name."]}, "notes": ["Ho is calculated as trivalent, with its 4f electrons held in the core, so their moment and levels are left out. Its PAW file is pslibrary's, regenerated by Quantum ESPRESSO 7.5's atomic code with an added f projector that was set by agreement with VASP.", "Holding 4f in the core can leave false steps in formation energy against La and Lu, which keep it in the valence. We haven't measured them in PBEsol. A frozen 4f shell overstates the lanthanides' contraction. In our r²SCAN tests against measured cells, insulators' volumes were typically 2% too large with Pr or Nd and 1 to 2% too small with Dy to Tm, against 0.5% too large with Y, La or Lu."], "structure": {"cell": {"a": 12.196, "b": 5.648, "c": 6.991}, "sites": [["Ba", "4c", 0.1004, 0.25, 0.0775], ["Ho", "4c", 0.2077, 0.25, 0.6204], ["Ho", "4c", 0.4254, 0.25, 0.9011], ["Zn", "4c", 0.3493, 0.25, 0.3091], ["O", "4c", 0.3996, 0.25, 0.5762], ["O", "8d", 0.0653, 0.5016, 0.6653], ["O", "8d", 0.2243, 0.0004, 0.3595]], "relaxed_in": "PBEsol", "starting_structure": "a measured one from the Crystallography Open Database", "before_relaxation": {"space_group": "Pnma", "cell": {"a": 12.348, "b": 5.714, "c": 7.074}, "sites": [["Ba", "4c", 0.0997, 0.25, 0.0765], ["Ho", "4c", 0.208, 0.25, 0.6201], ["Ho", "4c", 0.4256, 0.25, 0.8995], ["Zn", "4c", 0.3504, 0.25, 0.3099], ["O", "4c", 0.4029, 0.25, 0.577], ["O", "8d", 0.0719, 0.503, 0.6618], ["O", "8d", 0.2218, 0.004, 0.3447]]}}, "values": {"volume_Å3_per_atom": 13.38, "density_g_per_cm3": 8.45, "formation_energy_eV_per_atom": -2.998, "band_gap_eV": 3.06, "least_direct_gap_eV": 3.06, "magnetic_order_without_4f_moments": "none"}, "measured": ["Measured at an unlisted temperature: a = 12.348 Å, b = 5.714 Å and c = 7.074 Å (Nakamura et al., Journal of the Ceramic Society of Japan 126, 292, 2018; COD 1549363). The relaxed volume is 3.5% smaller. In the measured cell, the relaxed fractional coordinates put every atom within 0.12 Å of its measured place."], "notes_on_the_results": {"notes": ["Relaxed BaHo₂ZnO₅: space group Pnma, 36 atoms in the primitive cell, 13.38 Å³ per atom, 8.45 g/cm³", "Neighbours: Ba has 11 O at 2.67 to 3.24 Å and 1 Zn at 3.16 Å. Ho1 and Ho2 have 7 O at 2.27 to 2.36 Å and 1 Zn at 2.78 to 3.00 Å. Zn has 5 O (1 at 1.97, 2 at 2.02 and 2 at 2.11 Å) and 2 Ho at 2.78 and 3.00 Å [ZnO₅ square pyramid]. O1 has 1 Zn at 1.97 Å, 2 Ho at 2.29 and 2.36 Å and 3 Ba (1 at 2.67 and 2 at 2.82 Å). O2 and O3 have 1 Zn at 2.02 to 2.11 Å, 3 Ho at 2.27 to 2.34 Å and 2 Ba at 2.86 to 3.24 Å. The shortest Ho–Ho distance is 3.30 Å, Ba–Ho 3.45 Å and Ba–Ba 3.89 Å.", "Formation energy: −2.998 eV per atom, from bcc Ba (space group Im-3m), hcp Ho (space group P6_3/mmc), hcp Zn (space group P6_3/mmc) and O₂ molecules.", "Magnetism: no moments survive from a start with parallel spins. Ho's 4f moment is left out, since its 4f electrons are held in the core.", "Band gap (PBEsol): 3.06 eV, direct, at Γ."]}, "run_times": {"this_calculation": ["The learned potential PET-OMat, first guess at the structure, which DFT may not use (36 atoms): 9 s on 4 vCPUs (AMD EPYC).", "Our DFT code, PBEsol single point, 2 runs (36 atoms): 44 s (80 k-points) and 64 s (24 k-points, spin-polarised) on 4 vCPUs (AMD EPYC).", "Our DFT code, PBEsol relaxation (36 atoms, 24 k-points, 8 steps): 55 s on 16 vCPUs (Intel Xeon).", "Our DFT code, PBEsol single point with band energies (36 atoms, 24 k-points, bands at 60 k-points): 75 s on 16 vCPUs (Intel Xeon).", "Our DFT code, PBEsol single point with band energies (36 atoms, 24 k-points, bands at 4 k-points): 23 s on 4 vCPUs (AMD EPYC).", "Together these used 44 vCPU-minutes."]}}